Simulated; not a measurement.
{"formula": "SrCaGe2N4", "space_group": "I-4", "property": "Pockels effect", "method": {"name": "r²SCAN perturbation theory for χ⁽²⁾, the Raman tensors, the Born charges and the vibrations at Γ, in a clamped cell at 0 K and at low optical frequency", "program": "The DFT code, with our own scripts for combining those by Veithen, Gonze and Ghosez's formula", "known_error": "In our tests on ten bulk crystals with gaps over 1.5 eV in r²SCAN, a main entry was typically 16% from the measured one and 0.6 to 1.3 times it, but three or four times off against films of AlN and GaN, and other entries were rougher."}, "notes": ["r is in Voigt's notation, with x, y and z along a, b and c. Symmetry gives the entries that aren't listed, and all change sign in the inverted crystal.", "Each largest value is over all polarisations of the light and directions of the field. The field's sense, which isn't given, is the one that makes r positive, and its parts' signs follow that.", "A field E changes the refractive index n by −n³rE/2.", "A direction in square brackets is a lattice vector's.", "The remaining notes are on the crystal's structure and ground state.", "The gap in r²SCAN is typically 20 to 30% too narrow, by our tests."], "structure": {"cell": {"a": 5.532, "c": 7.189}, "sites": [["Sr", "2a", 0, 0, 0], ["Ca", "2c", 0, 0.5, 0.25], ["Ge", "2b", 0, 0, 0.5], ["Ge", "2d", 0, 0.5, 0.75], ["N", "8g", 0.1602, 0.2419, 0.6326]], "relaxed_in": "r²SCAN", "starting_structure": "a calculated one from the Open Quantum Materials Database"}, "values": {"largest_r_pm_per_V": 3.27, "largest_n3r_pm_per_V": 40.9, "largest_n3r_over_the_permittivity_along_the_field_pm_per_V": 2.48, "of_the_largest_r": {"light_polarised": "along [110]", "field": "along c", "electrons_part_pm_per_V": 1.33, "ions_part_pm_per_V": 1.94, "clamped_permittivity_along_the_field": 18.8, "vibrations_that_give_most": [{"frequency_cm-1": 137, "part_pm_per_V": 1.15, "kinetic_energy": "37% on Sr, 24% on Ge, 24% on Ca and 15% on N"}, {"frequency_cm-1": 354, "part_pm_per_V": 1.05, "kinetic_energy": "72% on N and 27% on Ge"}, {"frequency_cm-1": 697, "part_pm_per_V": -0.41, "kinetic_energy": "94% on N"}]}, "of_the_largest_n3r_over_the_permittivity": {"light_polarised": "at θ = 58° from z and φ = −44° from x", "field": "at θ = 60° from z and φ = −39° from x", "refractive_index": 2.295, "r_pm_per_V": 2.88, "electrons_part_pm_per_V": 1.59, "ions_part_pm_per_V": 1.3, "clamped_permittivity_along_the_field": 14.1, "vibrations_that_give_most": [{"frequency_cm-1": 137, "part_pm_per_V": 0.41, "kinetic_energy": "37% on Sr, 24% on Ge, 24% on Ca and 15% on N"}, {"frequency_cm-1": 354, "part_pm_per_V": 0.37, "kinetic_energy": "72% on N and 27% on Ge"}]}, "r_pm_per_V": {"r63": -3.27, "r41": -2.2, "r51": 0.25, "r13": 0.09}, "electrons_parts_pm_per_V": {"r63": -1.33, "r41": -1.44, "r51": 0.05, "r13": 0.05}, "ions_parts_pm_per_V": {"r63": -1.94, "r41": -0.76, "r51": 0.2, "r13": 0.04}, "refractive_indices_for_light_polarised": {"across c": 2.321, "along c": 2.229}}, "ground_state": {"method": "r²SCAN", "program": "dft", "energy_above_hull_meV_per_atom": 27, "magnetic_order": "none"}, "notes_on_the_results": {"notes": ["The electrons' response keeps r²SCAN's own gap, which is about 3.2 eV on its k-mesh, though a mesh can miss the band edges. The cell is clamped, as above its acoustic resonances, so the part that a piezoelectric strain adds is left out.", "The product n³r is largest for about the same light and field as r."]}, "run_times": {"this_property": ["r²SCAN DFPT Raman tensors and χ⁽²⁾ with their ground state (8 atoms, 3×3×3 k-mesh, 5×5×5 k-mesh for the density and further k-points of its own for the field's response): 37 s on 16 vCPUs (AMD EPYC).", "r²SCAN DFPT Γ-point phonons, permittivity and Born charges with their ground state (8 atoms, 96 k-points, further k-points of its own for the field's response): 10 s on 16 vCPUs (AMD EPYC).", "Together these used 13 vCPU-minutes."]}}